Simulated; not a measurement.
{"formula": "V3O5F", "space_group": "P-1", "property": "magnetic ground state among collinear orders", "method": {"name": "r²SCAN+U (U = 1 eV on V)", "program": "dft", "known_error": "On oxides and halides with a U in our tests, it told rightly whether a magnet has a net moment or is an antiferromagnet in 158 of 184, missed measured ordered moments by 0.3 μB on average, and gave an order to 10 of 11 that really have none. Its competing phases and elements may have used any of our builds. Put on one zero, their energies agreed within 0.13 meV per atom in nine of ten, but about one magnetic run in fifty ended in another state."}, "notes": ["The moments are spins alone, and a site's is that within a sphere whose radius is about 0.4 of its atom's shortest bond.", "A label such as V1 counts that element's sites, in the structure's order.", "In our tests on oxides, the gap in r²SCAN with a U missed measured ones by 0.5 eV on average, and was about as often too wide as too narrow."], "caution": "Some of these results are doubtful; see the notes after them.", "values": {"magnetic_order": "antiferromagnetic", "kind_of_order_is_decided_in_this_method": true, "net_moment_μB_per_formula_unit": 0.0, "site_moments_μB": {"V1": [1.45, -1.45], "V2": [1.51, -1.51], "V3": [0.82, -0.82], "V4": [0.81, -0.81], "O1": [0.04, -0.04], "O2": [0.04, -0.04], "O3": [0.07, -0.07], "O4": [0.08, -0.08]}, "list_of_orders": [{"order": "parallel spins", "energy_meV_per_magnetic_atom": 0}, {"order": "the ground state's order (spins opposed in all of the V4–V4 pairs at 2.79 Å, none of the V1–V3 pairs at 3.05 Å, none of the V2–V4 pairs at 3.17 Å, none of the V3–V4 pairs at 3.42 Å, none of the V2–V3 pairs at 3.48 Å, all of the V3–V4 pairs at 3.52 Å, none at 3.54 Å and none at 3.71 Å)", "energy_meV_per_magnetic_atom": 1.1}, {"order": "spins opposed in half of the V4–V4 pairs at 2.79 Å, half of the V1–V3 pairs at 3.05 Å, half of the V2–V4 pairs at 3.17 Å, half of the V3–V4 pairs at 3.42 Å, none of the V2–V3 pairs at 3.48 Å, none of the V3–V4 pairs at 3.52 Å, half at 3.54 Å and half at 3.71 Å", "energy_meV_per_magnetic_atom": 11.1}]}, "structure": {"cell": {"a": 4.51, "b": 5.403, "c": 7.557, "alpha": 86.93, "beta": 89.06, "gamma": 88.29}, "sites": [["V", "1a", 0, 0, 0], ["V", "1e", 0.5, 0.5, 0], ["V", "2i", 0.0177, 0.3536, 0.6728], ["V", "2i", 0.4811, 0.8472, 0.646], ["O", "2i", 0.1897, 0.7019, 0.1038], ["O", "2i", 0.2041, 0.3712, 0.4272], ["O", "2i", 0.2149, 0.0241, 0.7674], ["O", "2i", 0.2989, 0.5284, 0.7641], ["O", "2i", 0.2916, 0.8709, 0.431], ["F", "2i", 0.3009, 0.1979, 0.1061]], "relaxed_in": "r²SCAN+U (U = 1 eV on V)", "starting_structure": "a calculated one from the Materials Project"}, "ground_state": {"method": "r²SCAN+U", "program": "dft", "energy_above_hull_meV_per_atom": 35}, "notes_on_the_results": {"notes": ["By their coarse meshes of k-points, the list's energies can be several meV off.", "The crystal lies 35 meV per atom above another structure of this formula, one from the Materials Project in space group Pmn2_1.", "Spins are opposed in all of the V4–V4 pairs at 2.69 Å and in all of the V3–V3 pairs at 2.98 Å. The spins form (001) layers 2.4 to 2.6 Å apart, three up and three down.", "This is the lowest state found from 35 collinear starts. The list's distances and energies, per V, are from rougher runs with fewer k-points, on the structure relaxed from parallel spins. With the two compared states relaxed and with the full k-points, this state lies 5.5 meV per V below parallel spins. The list leaves out further states, from +12.0 up.", "The electrons with a U may settle in several states, and this is the lowest that a search found in this cell."]}}